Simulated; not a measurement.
{"step": "MoCp(CO)2(NO)* → MoCp(CO)(NO)* + CO*", "abbreviations": {"Cp": "cyclopentadienyl, C5H5"}, "face": "Mo(111)", "about": "Part of a network of reactions for the thermal atomic layer deposition of Mo on itself. The slab was cut from the crystal at rev-vdW-DF2's lattice (a = 3.149 Å), and is 9.7 Å thick, with its lowest 50% of atoms held. In rev-vdW-DF2 its surface energy is 8% above that of the lowest face that was tried, (110). In rev-vdW-DF2's tests of this slab with Cl, CO and an adatom, a finer k-mesh than the energies' moved an energy of adsorption by up to 0.03 eV (1.5%), a wider cell (where the site was the same) by 0.010 eV (0.6%), and more held layers by 0.06 eV (3.7%), where the percentages are of those energies' mean size.", "method": "Plane-wave PAW DFT in our DFT code. rev-vdW-DF2 made the structures and vibrations, from starts that learned potentials proposed, and r²SCAN+rVV10, optB88-vdW and RPBE are single points on those structures. optB88-vdW is close kin to rev-vdW-DF2, so their agreement shows little, and RPBE has no dispersion, so it binds large fragments too weakly. A star marks what is adsorbed. Each fragment is alone in its cell on a clean face, where a film that grows is crowded and rough. Energies are electronic, with no zero-point energy unless they say so. The slab is Mo108, with its lowest 54 atoms held, in a cell of 1.55 nm² by 27.5 Å, with a dipole correction. Its k-mesh is 2×2 shifted for structures and 2×2 shifted for energies, which are extrapolated from a Gaussian smearing of 0.2 eV. Each energy had a search for lower electronic states. rev-vdW-DF2's also tested for a magnet, and the other methods have spin only where it found one. Wavenumbers are with the slab held still, so by the reduced mass the stretch of a bond to one of its atoms is too low, by up to about half where that atom is much the lighter. Reactants and products are each at their lowest found, and apart, from runs that aren't among those timed here. For a metal complex that any cycle doses, a whole silane, H2, O2, O3 and N2O, that is only among the forms in which it lands from the gas. Free molecules and solids were relaxed in rev-vdW-DF2 too, in cells and meshes of their own, and each method has one cutoff for them and the slab. Atoms count as bonded within 1.22 times the sum of their covalent radii plus 0.1 Å, and hollows of different stacking aren't told apart.", "search": "The learned potential PET-MAD began 18 scans and 40 guesses with the bonds half made, and refined the lowest, which it also tried at 24 other places. Another learned potential climbed from 32 copies of the lowest tops. DFT tried 2 of the lowest paths, and a lower one may exist. Moves between sites and conformers are taken to be faster than the step. One calculator jumped between all these structures, which is the likely cause of any warning on its trajectory's energy.", "known_errors": ["Against 15 barriers of small molecules on Ru, Rh, Ir and NiAl, derived from measurements (three are those of functionals that match molecular beams, one of them RPBE), the mean absolute error was 0.41 eV (46% of the mean size) in rev-vdW-DF2, 0.50 (55%) in r²SCAN+rVV10, 0.35 (39%) in optB88-vdW and 0.16 (18%) in RPBE. On average rev-vdW-DF2 put the 7 from the gas 0.56 eV (77%) too low, the 5 splittings on the surface 0.29 eV (31%) too low and the 3 recombinations 0.28 eV (22%) too high. In rev-vdW-DF2, 29 differences between them of over 0.2 eV (0.87 on average) were 58% off, and 86% had the right sign. So rev-vdW-DF2 missed our pass mark (0.2 eV and 25%, with differences under 50% off and 85% right in sign). RPBE met it. Trends between faces are barely tested. No measured case had a halogen, a precursor or a large ligand, or was on Mo or a silicide.", "In all 26 whole reactions that were checked against tabulated enthalpies (of metal halides, carbonyls and RuO₄), all four methods put the way from the gaseous precursor to the film too far uphill, by a mean 1.6 to 1.9 eV a molecule (47% to 57% of the mean size). Their spread doesn't show this error, and how it's shared among the steps is unknown.", "A random 162 steps were searched again on PET-MAD alone, about three times as hard and from another seed. In rev-vdW-DF2 its top was over 0.1 eV lower (about 14% of a typical barrier) in 24, and that much higher in 11. Only 10 of the lower ones were converged saddles that lead to the products, and those were at most 0.5 eV lower.", "As a test of the program alone, VASP made r²SCAN+rVV10 single points on the same structures for 1099 steps of smaller fragments without spin. Its barriers differed from our DFT code's by a mean 0.004 eV (0.6% of their mean size), and by at most 0.03."], "outcome": "The top is a saddle that was converged on DFT's forces, with a negative curvature along its mode. DFT relaxations from its two sides gave the structures before and after it. Those could stop at 0.05 eV/Å, so either may be a shelf and no true minimum.", "top_above_the_reactants_eV": {"rev-vdW-DF2": 0.13, "r²SCAN+rVV10": 0.14, "optB88-vdW": 0.12, "RPBE": 0.08, "range": "0.06 eV, 51% of their mean size (0.02 eV without RPBE)"}, "top_above_the_free_molecule_eV": {"rev-vdW-DF2": -5.36, "r²SCAN+rVV10": -6.09, "optB88-vdW": -5.2, "RPBE": -2.57, "range": "3.52 eV, 73% of their mean size (0.89 eV without RPBE)", "signs": "agree"}, "reaction_energy_eV": {"rev-vdW-DF2": -0.3, "r²SCAN+rVV10": -0.21, "optB88-vdW": -0.26, "RPBE": -0.59, "range": "0.38 eV, 112% of their mean size (0.09 eV without RPBE)", "signs": "agree"}, "rates": {"about": "By transition-state theory, at kT/h over the highest in free energy of the top and the two sides, with no tunnelling, diffusion or count of equivalent paths. Where two fragments meet, a constant is per site, and is to be multiplied by both coverages. The adsorbate's atoms vibrate harmonically on a rigid slab, with imaginary modes and those under 50 cm⁻¹ raised to that, which understates the entropy of what is loosely bound.", "°C": [200, 300, 400], "forward": {"rev-vdW-DF2_zero_point_change_to_the_top_eV": -0.03, "rev-vdW-DF2_prefactor_over_the_top_at_300_°C_per_s": "1.2e+13", "log10_rate_constant_per_s": {"rev-vdW-DF2": [11.9, 12.2, 12.3], "r²SCAN+rVV10": [11.8, 12.0, 12.2], "optB88-vdW": [12.0, 12.3, 12.4], "RPBE": [12.5, 12.6, 12.7], "range": [0.7, 0.6, 0.5], "range_without_RPBE": [0.2, 0.3, 0.2]}}, "backward": {"rev-vdW-DF2_zero_point_change_to_the_top_eV": -0.04, "rev-vdW-DF2_prefactor_over_the_top_at_300_°C_per_s": "5.6e+12", "log10_rate_constant_per_s": {"rev-vdW-DF2": [8.6, 9.4, 9.9], "r²SCAN+rVV10": [9.3, 10.0, 10.4], "optB88-vdW": [9.1, 9.8, 10.3], "RPBE": [6.0, 7.2, 8.1], "range": [3.3, 2.8, 2.3], "range_without_RPBE": [0.7, 0.6, 0.5]}}, "from_the_gas": {"about": "Of an ideal gas that is trapped at every collision, and then either leaves or takes this step, on 15 sites a nm².", "collisions_per_site_and_s_at_10_Pa": [5100.0, 4700.0, 4300.0], "log10_chance_per_collision": {"rev-vdW-DF2": [0.0, 0.0, 0.0], "r²SCAN+rVV10": [0.0, 0.0, 0.0], "optB88-vdW": [0.0, 0.0, 0.0], "RPBE": [0.0, 0.0, 0.0], "range": [0.0, 0.0, 0.0], "range_without_RPBE": [0.0, 0.0, 0.0]}}}, "in_rev-vdW-DF2": {"apart": {"MoCp(CO)2(NO)*": "Mo to 6 Mo; C to 1 Mo (×6); O to 1 Mo; C to 2 Mo; O to 2 Mo (×2); N to 2 Mo", "MoCp(CO)(NO)*": "Mo to 4 Mo; C to 3 Mo; O to 2 Mo; N to 2 Mo; O to 1 Mo", "CO*": "C to 4 Mo; O to 1 Mo"}, "along_the_path": {"before": {"eV_against_the_top_on_the_structures_mesh": -0.11, "parting_Mo1–C14_Å": 2.18, "bonded": "Mo to 6 Mo; C to 1 Mo (×6); O to 1 Mo; C to 2 Mo; O to 2 Mo (×2); N to 2 Mo"}, "top": {"eV_against_the_top_on_the_structures_mesh": 0.0, "parting_Mo1–C14_Å": 2.63, "bonded": "Mo to 7 Mo; C to 1 Mo (×6); O to 1 Mo (×2); C to 2 Mo; N to 2 Mo; O to 2 Mo"}, "after": {"eV_against_the_top_on_the_structures_mesh": -0.38, "parting_Mo1–C14_Å": 3.61, "bonded": "Mo to 7 Mo; C to 1 Mo (×6); C to 4 Mo; O to 1 Mo; N to 2 Mo; O to 2 Mo"}}, "at_the_top": {"bonds_to_the_slab_Å": {"Mo1–Mo(s)": [2.67, 2.68, 2.97, 3.0, 3.04, 3.09, 3.4], "C2–Mo(s)": [2.38], "C4–Mo(s)": [2.31], "C6–Mo(s)": [2.34], "C8–Mo(s)": [2.4], "C10–Mo(s)": [2.43], "C12–Mo(s)": [2.21], "O13–Mo(s)": [2.45], "C14–Mo(s)": [1.98, 2.23], "O15–Mo(s)": [2.2], "N16–Mo(s)": [2.03, 2.09], "O17–Mo(s)": [2.14, 2.22]}, "own_bonds_Å": {"Mo1–C4": 2.47, "C2–C4": 1.45, "C4–C6": 1.44, "C6–C8": 1.42, "C2–C10": 1.41, "C8–C10": 1.43, "Mo1–C12": 1.97, "C12–O13": 1.21, "Mo1–C14": 2.63, "C14–O15": 1.26, "Mo1–N16": 2.09, "N16–O17": 1.43}, "bader_charge_e": -2.82, "bader_charges_e": {"Mo1": 0.86, "C2": -0.13, "C4": -0.25, "C6": -0.12, "C8": -0.15, "C10": -0.11, "C12": 0.35, "O13": -1.11, "C14": 0.15, "O15": -1.15, "N16": -0.72, "O17": -0.71}, "work_function_eV": {"clean": 4.27, "with_it": 4.32}, "d_band_centre_of_the_bonded_atoms_when_clean_eV": -0.15, "largest_move_of_a_slab_atom_Å": 0.38, "wavenumbers_cm-1": "120i 62 85 96 105 115 146 150 181 210 224 249 292 298 302 318 337 358 422 439 445 481 495 510 559 569 697 747 758 780 802 805 850 884 930 984 1023 1041 1087 1208 1304 1347 1351 1383 1392 1621 2823 3067 3083 3125 3169", "structure_Å": "Mo1 0.00 0.00 1.18; C2 -3.07 -0.14 2.34; H3 -3.05 -1.22 2.45; C4 -1.94 0.75 2.50; H5 -1.02 0.46 3.05; C6 -2.43 2.10 2.40; H7 -1.83 2.99 2.51; C8 -3.83 2.04 2.16; H9 -4.52 2.88 2.13; C10 -4.22 0.66 2.13; H11 -5.23 0.28 1.99; C12 0.06 -1.78 2.02; O13 0.17 -2.90 2.48; C14 2.58 -0.51 1.21; O15 3.11 -1.60 1.59; N16 0.60 2.00 1.22; O17 0.04 3.29 1.40; Mo(s) -0.27 -0.15 -1.47; Mo(s) -2.46 -1.47 -0.66; Mo(s) -0.27 2.43 -0.62; Mo(s) 1.95 -1.46 -0.71; Mo(s) -2.64 1.05 0.32; Mo(s) -0.28 -2.78 0.07; Mo(s) 2.22 1.20 0.28; Mo(s) 4.23 -2.72 0.07; Mo(s) -0.16 4.96 0.07"}}, "notes": ["Whatever has over nine atoms other than H is in a wider cell than the rest. Each energy is taken against its own cell's clean slab."], "doubts": ["Some of these results are doubtful; see the notes after them."], "notes_on_the_results": {"doubts": ["MoCp(CO)2(NO)* has a ring that lies on the slab, and holds its Mo by only one carbon, so it's well on the way to splitting.", "On PET-MAD the molecule broke as it landed in 14 of 112 tries, so it probably also has a faster way to split than this one."]}, "run_times": ["a search for a fragment's poses with the learned potential PET-MAD (125 atoms): 3,898 s on 16 vCPUs (Intel Xeon).", "a search for a step's saddles with the learned potential PET-MAD (125 atoms): 1,421 s on 16 vCPUs (AMD EPYC).", "rev-vdW-DF2 search for a saddle and its ends in our DFT code, with the learned potential PET-MAD choosing the steps (125 atoms): 2,138 s on 16 vCPUs (Intel Xeon).", "rev-vdW-DF2 relaxation of a slab in our DFT code (108 atoms): 110 s on 16 vCPUs (AMD EPYC).", "rev-vdW-DF2 single point on a slab in our DFT code, with a search for lower electronic states, 3 runs (108 to 125 atoms): 54 to 739 s each on 16 vCPUs (AMD EPYC).", "r²SCAN+rVV10 single point on a slab in our DFT code, with a search for lower electronic states, 2 runs (108 to 125 atoms): 330 to 389 s each on 16 vCPUs (AMD EPYC, Intel Xeon).", "optB88-vdW single point on a slab in our DFT code, with a search for lower electronic states, 2 runs (108 to 125 atoms): 64 to 479 s each on 16 vCPUs (AMD EPYC, Intel Xeon).", "RPBE single point on a slab in our DFT code, with a search for lower electronic states, 2 runs (108 to 125 atoms): 70 to 83 s each on 16 vCPUs (AMD EPYC, Intel Xeon).", "searches for saddles and their ends with a learned potential, and not DFT (125 atoms): 34 s on one shared H100.", "rev-vdW-DF2 force constants of an adsorbate by finite differences in our DFT code, 3 runs (125 atoms): 1,169 to 3,281 s each on 16 vCPUs (AMD EPYC, Intel Xeon)."]}